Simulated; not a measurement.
{"material": "amorphous Si₀.₉Al₀.₁O₁.₄₂N₀.₃₅ on Si₃Ge", "family": "amorphous insulators on silicon, germanium and other cubic channels", "design": {"channel": "Si3Ge", "host": "Si", "guest": "Al", "share": 0.1, "nitrogen": 0.2}, "what": "one periodic stack of amorphous Si₀.₉Al₀.₁O₁.₄₂N₀.₃₅ and Si₃Ge(001), with two interfaces", "formula": "Al5Ge24N21O82Si109", "method": "A stack is periodic, with two abrupt interfaces on Si₃Ge(001), and has no native oxide, interlayer, hydrogen or fixed charge. The insulator has just enough extra anions to take the electrons of the faces' cut bonds. The channel is an unstrained, ordered cell of eight atoms, and not a random alloy. The insulator was melted and quenched between the faces by the learned potential PET-MAD, with every mass set to 25 u, under restraints that keep the channel whole, its back bonds free of anions, the anions apart and the film unpolarised. Then r²SCAN relaxed it for up to about eight steps at one k-point, with the channel's inner planes held, and lined up the two sides by the potentials at their atoms. The insulator's edges are medians over 6 cells of the glass alone, which PET-MAD quenched and r²SCAN relaxed. They are from PBE0 with 1/ε∞ of exact exchange, in one snapshot of PET-MAD's zero-point and 300 K vibrations. The channel's edges are HSE06's at r²SCAN's lattice, with the valence edge raised as spin–orbit coupling raises r²SCAN's. The code is our DFT code, but for the channel's lattice and spin–orbit shift and the glass's ε∞, which are VASP's.", "check_against_measurements": {"summary": "This method failed its check, against internal photoemission from one group on 12 channels and photoemission from seven groups on silicon. Between channels, a change in the insulator's conduction edge over the channel's valence edge was 0.68 eV off (root mean square), where 0.5 was allowed and predicting no change gives 0.70. A change of insulator was 0.69 eV off for electrons, against 0.64, and 0.87 for holes, against 0.92. Without silica, both were about twice as far off as predicting no change. Against internal photoemission, the conduction edges of insulators other than silica lay 0.5 eV too low on silicon, on average, and 0.5 eV too high on germanium. Barriers for holes were 0.7 eV too high on average, and Al₂O₃'s and HfO₂'s on silicon 0.9 to 2.3 eV too high. Nine of the alloy channels weren't compared, SiGe among them. The channel's gap, which the barrier for electrons subtracts, is unchecked, as are the density, the permittivity and the bonds.", "properties": {}}, "caveats": ["The potential feels no long-range field, and it sets where the ions near the interface end up, and so the interface's dipole. Melting eight pairs again in r²SCAN moved their mean barriers by up to 0.7 eV, and the standard errors leave that out.", "A stack has a gap if r²SCAN gives it over 0.3 eV at its one k-point. The others are averaged in, and the mean is unsound if they are the majority.", "By our own rule, a cell is partly crystallised if its cations' strongest Bragg peak is over half a perfect crystal's. Glassy ones have 0.15 to 0.4 of it, and some lie between.", "The hybrid's gaps of these glasses can miss those of real films by about 2 eV either way. Silica's is 9.9 eV against a measured 8.9 (Afanas'ev and Stesmans, 2000)."], "against_photoemission": "This very pair wasn't compared. In the check's SiO₂ on Si, the insulator's conduction edge over the channel's valence edge is 0.11 eV below the median of 3 series of measurements (whose values span 0.2 eV), and the barrier for holes is 1.13 eV above the median of 5 series of measurements (whose values span 0.5 eV). Nitrogen moves the valence edge, and this design may miss by another amount.", "this_stack": {"electron_barrier_ev": 3.31, "hole_barrier_ev": 3.003, "r2scan_gap_at_one_k_point_ev": 0.803}, "mean_of_all_stacks": {"electron_barrier_ev": null, "hole_barrier_ev": null, "percent_with_a_gap": 40.0}, "partly_crystallised": false, "strongest_bragg_peak_of_the_cations": 0.202, "mean_atom_of_the_channel_faces": {"bonds_to_insulator_anions": 1.875, "bonds_to_insulator_cations": 0.0, "bonds_along_the_face": 0.0, "share_with_under_four_bonds": 0.125}, "largest_force_left_ev_angstrom": 0.052, "quench_ps": 13.8, "structure_from_learned_potential": {"lattice_angstrom": [[10.99, 0.0, 0.0], [0.0, 10.99, 0.0], [0.0, 0.0, 33.263]], "sites_fractional": [["Si", 0.0404, 0.0575, 0.4144], ["Si", 0.2513, 0.2464, 0.405], ["Si", 0.0238, 0.5311, 0.412], ["Si", 0.2237, 0.7098, 0.4055], ["Si", 0.5427, 0.0329, 0.4044], ["Si", 0.7441, 0.2145, 0.4167], ["Si", 0.4663, 0.4384, 0.4238], ["Si", 0.769, 0.7286, 0.4296], ["Ge", 0.119, 0.3783, 0.3708], ["Si", 0.382, 0.123, 0.3681], ["Ge", 0.1264, 0.8838, 0.3767], ["Si", 0.3894, 0.6083, 0.3778], ["Ge", 0.6292, 0.3664, 0.379], ["Si", 0.8856, 0.1309, 0.3708], ["Ge", 0.6369, 0.8541, 0.3807], ["Si", 0.8792, 0.6345, 0.374], ["Si", 0.9996, 0.2536, 0.3286], ["Ge", 0.2522, 0.9971, 0.3297], ["Si", 1.0, 0.757, 0.3318], ["Ge", 0.2539, 0.5021, 0.3309], ["Si", 0.5063, 0.2549, 0.3305], ["Ge", 0.7538, 0.9953, 0.333], ["Si", 0.5019, 0.7446, 0.3343], ["Ge", 0.7497, 0.5022, 0.3338], ["Si", 0.1236, 0.1264, 0.2891], ["Si", 0.3764, 0.3736, 0.2891], ["Si", 0.1236, 0.6264, 0.2891], ["Si", 0.3764, 0.8736, 0.2891], ["Si", 0.6236, 0.1264, 0.2891], ["Si", 0.8764, 0.3736, 0.2891], ["Si", 0.6236, 0.6264, 0.2891], ["Si", 0.8764, 0.8736, 0.2891], ["Si", 0.9986, 0.0014, 0.2487], ["Si", 0.2514, 0.2486, 0.2487], ["Si", 0.9986, 0.5014, 0.2487], ["Si", 0.2514, 0.7486, 0.2487], ["Si", 0.4986, 0.0014, 0.2487], ["Si", 0.7514, 0.2486, 0.2487], ["Si", 0.4986, 0.5014, 0.2487], ["Si", 0.7514, 0.7486, 0.2487], ["Ge", 0.1236, 0.3736, 0.2074], ["Si", 0.3764, 0.1264, 0.2074], ["Ge", 0.1236, 0.8736, 0.2074], ["Si", 0.3764, 0.6264, 0.2074], ["Ge", 0.6236, 0.3736, 0.2074], ["Si", 0.8764, 0.1264, 0.2074], ["Ge", 0.6236, 0.8736, 0.2074], ["Si", 0.8764, 0.6264, 0.2074], ["Si", 0.9986, 0.2486, 0.1652], ["Ge", 0.2514, 0.0014, 0.1652], ["Si", 0.9986, 0.7486, 0.1652], ["Ge", 0.2514, 0.5014, 0.1652], ["Si", 0.4986, 0.2486, 0.1652], ["Ge", 0.7514, 0.0014, 0.1652], ["Si", 0.4986, 0.7486, 0.1652], ["Ge", 0.7514, 0.5014, 0.1652], ["Si", 0.1236, 0.1264, 0.1239], ["Si", 0.3764, 0.3736, 0.1239], ["Si", 0.1236, 0.6264, 0.1239], ["Si", 0.3764, 0.8736, 0.1239], ["Si", 0.6236, 0.1264, 0.1239], ["Si", 0.8764, 0.3736, 0.1239], ["Si", 0.6236, 0.6264, 0.1239], ["Si", 0.8764, 0.8736, 0.1239], ["Si", 0.9938, 0.0089, 0.0857], ["Si", 0.2487, 0.2524, 0.0825], ["Si", 0.0021, 0.4979, 0.0802], ["Si", 0.2514, 0.7446, 0.086], ["Si", 0.4997, 0.0035, 0.0837], ["Si", 0.7621, 0.237, 0.084], ["Si", 0.5067, 0.4939, 0.0852], ["Si", 0.751, 0.7448, 0.0819], ["Ge", 0.1318, 0.3724, 0.035], ["Si", 0.376, 0.1307, 0.0437], ["Ge", 0.1164, 0.874, 0.0516], ["Si", 0.3786, 0.6182, 0.0475], ["Ge", 0.6235, 0.351, 0.0467], ["Si", 0.8958, 0.1324, 0.0374], ["Ge", 0.6218, 0.875, 0.0425], ["Si", 0.8741, 0.6188, 0.0386], ["Si", 0.0131, 0.2596, 0.9865], ["Ge", 0.254, 0.9837, 0.0095], ["Si", 0.9872, 0.7739, 0.008], ["Ge", 0.2864, 0.4937, 0.9959], ["Si", 0.4803, 0.262, 0.0003], ["Ge", 0.7705, 0.9895, 0.0019], ["Si", 0.4635, 0.7676, 0.0091], ["Ge", 0.7768, 0.4417, 0.0043], ["O", 0.7098, 0.6888, 0.5978], ["Si", 0.7509, 0.8054, 0.6232], ["Si", 0.7045, 0.3809, 0.6343], ["N", 0.5074, 0.704, 0.965], ["Si", 0.7164, 0.4398, 0.7167], ["Si", 0.4612, 0.7908, 0.7397], ["Al", 0.9023, 0.2969, 0.7657], ["O", 0.8185, 0.9341, 0.7726], ["O", 0.0372, 0.006, 0.7359], ["N", 0.5033, 0.4599, 0.4745], ["Si", 0.0602, 0.0487, 0.6889], ["O", 0.8786, 0.7879, 0.6471], ["O", 0.2647, 0.4105, 0.8113], ["O", 0.2584, 0.3604, 0.4968], ["O", 0.4944, 0.8192, 0.8247], ["Si", 0.7054, 0.0292, 0.7598], ["N", 0.6333, 0.119, 0.4304], ["O", 0.852, 0.9583, 0.5229], ["N", 0.5515, 0.1002, 0.8836], ["O", 0.9164, 0.4, 0.8979], ["Si", 0.6431, 0.5298, 0.4896], ["O", 0.5301, 0.1747, 0.9639], ["Al", 0.4333, 0.4041, 0.6031], ["N", 0.3113, 0.3394, 0.639], ["Si", 0.1413, 0.6608, 0.9373], ["Si", 0.6371, 0.5706, 0.5817], ["O", 0.3334, 0.5708, 0.5204], ["Si", 0.656, 0.4604, 0.9224], ["O", 0.765, 0.9246, 0.5948], ["O", 0.8612, 0.3933, 0.8132], ["O", 0.8568, 0.8065, 0.4605], ["O", 0.0238, 0.5707, 0.9316], ["N", 0.9216, 0.1154, 0.5841], ["O", 0.2953, 0.1354, 0.8992], ["Si", 0.9042, 0.1901, 0.6308], ["O", 0.7258, 0.201, 0.8308], ["O", 0.5108, 0.5453, 0.6041], ["O", 0.1447, 0.709, 0.5413], ["O", 0.2814, 0.5941, 0.6699], ["O", 0.9304, 0.4807, 0.4458], ["O", 0.4527, 0.8455, 0.6941], ["O", 0.5612, 0.5894, 0.8199], ["Si", 0.7839, 0.9266, 0.9147], ["O", 0.4305, 0.1933, 0.689], ["Si", 0.1326, 0.3523, 0.5233], ["O", 0.3525, 0.0665, 0.6309], ["O", 0.1926, 0.021, 0.9616], ["N", 0.1319, 0.6221, 0.4304], ["Si", 0.4633, 0.9464, 0.8043], ["O", 0.065, 0.8861, 0.5032], ["O", 0.4374, 0.6519, 0.7548], ["Si", 0.2219, 0.5911, 0.5512], ["O", 0.1344, 0.7606, 0.9006], ["O", 0.768, 0.5647, 0.9273], ["Si", 0.5484, 0.8046, 0.9283], ["O", 0.8477, 0.4046, 0.7328], ["O", 0.9047, 0.3595, 0.9823], ["Si", 0.6579, 0.0831, 0.8454], ["Si", 0.1238, 0.3739, 0.8099], ["Si", 0.372, 0.3217, 0.7965], ["O", 0.956, 0.8374, 0.8454], ["O", 0.5027, 0.9416, 0.94], ["N", 0.0733, 0.2876, 0.7698], ["N", 0.7315, 0.0355, 0.9476], ["O", 0.674, 0.3941, 0.9652], ["O", 0.1485, 0.0711, 0.6098], ["Si", 0.9307, 0.9142, 0.4846], ["O", 0.3119, 0.2358, 0.762], ["N", 0.4912, 0.7114, 0.8913], ["O", 0.9593, 0.0223, 0.4533], ["Si", 0.9279, 0.0353, 0.766], ["O", 0.908, 0.202, 0.8768], ["O", 0.1421, 0.2271, 0.5491], ["Si", 0.921, 0.5343, 0.8149], ["N", 0.7729, 0.251, 0.6464], ["O", 0.8826, 0.87, 0.9944], ["Si", 0.0161, 0.2903, 0.8942], ["Si", 0.5276, 0.5467, 0.7738], ["O", 0.3528, 0.8602, 0.9996], ["Si", 0.9005, 0.5463, 0.9061], ["Si", 0.2408, 0.6892, 0.6342], ["Si", 0.5092, 0.3153, 0.686], ["O", 0.3924, 0.8994, 0.7649], ["O", 0.4301, 0.3701, 0.5518], ["N", 0.6593, 0.0286, 0.7106], ["Al", 0.775, 0.1484, 0.6937], ["N", 0.8973, 0.6049, 0.8604], ["O", 0.9978, 0.3444, 0.5031], ["Si", 0.3084, 0.1852, 0.6592], ["O", 0.7221, 0.4487, 0.5918], ["Si", 0.4335, 0.6145, 0.9287], ["Si", 0.2601, 0.9689, 0.6085], ["Si", 0.1651, 0.0937, 0.9207], ["Si", 0.5677, 0.7132, 0.8454], ["O", 0.511, 0.492, 0.9216], ["Si", 0.3852, 0.4342, 0.5107], ["O", 0.6331, 0.3096, 0.7135], ["O", 0.3717, 0.0177, 0.8342], ["N", 0.0753, 0.0099, 0.8881], ["O", 0.2411, 0.9245, 0.5612], ["O", 0.0808, 0.9191, 0.6647], ["Si", 0.0145, 0.8239, 0.6334], ["N", 0.9268, 0.1052, 0.6728], ["N", 0.0773, 0.2267, 0.937], ["O", 0.6485, 0.5334, 0.7466], ["N", 0.8217, 0.1505, 0.752], ["O", 0.1342, 0.4725, 0.5516], ["O", 0.9833, 0.073, 0.8083], ["O", 0.2796, 0.6097, 0.5953], ["N", 0.6012, 0.0253, 0.8006], ["Si", 0.0686, 0.1733, 0.5865], ["O", 0.3543, 0.338, 0.4256], ["O", 0.2071, 0.3951, 0.7118], ["N", 0.1849, 0.1542, 0.6935], ["Al", 0.9425, 0.0583, 0.8563], ["O", 0.6203, 0.5879, 0.5334], ["O", 0.6526, 0.8356, 0.6568], ["Si", 0.1169, 0.8506, 0.5474], ["N", 0.0055, 0.8734, 0.5834], ["O", 0.6919, 0.815, 0.9195], ["O", 0.0981, 0.7319, 0.9779], ["N", 0.281, 0.5877, 0.9441], ["O", 0.8303, 0.2595, 0.4538], ["O", 0.2839, 0.8333, 0.6298], ["O", 0.0615, 0.5078, 0.8073], ["O", 0.1536, 0.1504, 0.4281], ["O", 0.6811, 0.385, 0.8828], ["Si", 0.8515, 0.7317, 0.834], ["O", 0.0941, 0.7004, 0.6364], ["Si", 0.1881, 0.2618, 0.7338], ["Si", 0.4017, 0.1287, 0.8646], ["O", 0.5558, 0.3362, 0.6379], ["Si", 0.599, 0.8913, 0.697], ["O", 0.7588, 0.4385, 0.4965], ["O", 0.684, 0.633, 0.4557], ["O", 0.4156, 0.2476, 0.8365], ["O", 0.0258, 0.2749, 0.62], ["O", 0.3908, 0.3698, 0.985], ["Si", 0.2996, 0.4474, 0.6778], ["Al", 0.7961, 0.3157, 0.857], ["O", 0.6109, 0.815, 0.741], ["O", 0.4775, 0.4097, 0.7802], ["O", 0.711, 0.7604, 0.8443], ["O", 0.7789, 0.9998, 0.8693], ["Si", 0.8799, 0.3796, 0.4763], ["O", 0.7185, 0.4839, 0.6702], ["O", 0.9148, 0.8612, 0.9186], ["Si", 0.5792, 0.0696, 0.9341], ["Si", 0.0338, 0.8619, 0.8883], ["Si", 0.8845, 0.9713, 0.5707], ["O", 0.8707, 0.6561, 0.7913], ["O", 0.4376, 0.4387, 0.6985], ["O", 0.1036, 0.317, 0.8565]]}, "structure_after_r2scan": {"lattice_angstrom": [[10.99, 0.0, 0.0], [0.0, 10.99, 0.0], [0.0, 0.0, 33.263]], "sites_fractional": [["Si", 0.0378, 0.0546, 0.4113], ["Si", 0.2492, 0.2438, 0.4028], ["Si", 0.0175, 0.5313, 0.4097], ["Si", 0.2206, 0.7075, 0.4039], ["Si", 0.5416, 0.0326, 0.4026], ["Si", 0.7445, 0.2158, 0.4137], ["Si", 0.4605, 0.4397, 0.4208], ["Si", 0.7624, 0.7279, 0.4263], ["Ge", 0.1151, 0.3766, 0.3706], ["Si", 0.3817, 0.1225, 0.3666], ["Ge", 0.1259, 0.8825, 0.3758], ["Si", 0.3869, 0.6082, 0.3768], ["Ge", 0.6277, 0.3683, 0.3786], ["Si", 0.8847, 0.1299, 0.3687], ["Ge", 0.6314, 0.8514, 0.3802], ["Si", 0.8761, 0.6356, 0.3721], ["Si", 0.9991, 0.2527, 0.3274], ["Ge", 0.2511, 0.9967, 0.3289], ["Si", 0.9995, 0.757, 0.331], ["Ge", 0.2511, 0.5008, 0.3305], ["Si", 0.5066, 0.2552, 0.3299], ["Ge", 0.7517, 0.9933, 0.3326], ["Si", 0.5003, 0.7427, 0.3332], ["Ge", 0.7481, 0.5019, 0.3327], ["Si", 0.1236, 0.1264, 0.2891], ["Si", 0.3764, 0.3736, 0.2891], ["Si", 0.1236, 0.6264, 0.2891], ["Si", 0.3764, 0.8736, 0.2891], ["Si", 0.6236, 0.1264, 0.2891], ["Si", 0.8764, 0.3736, 0.2891], ["Si", 0.6236, 0.6264, 0.2891], ["Si", 0.8764, 0.8736, 0.2891], ["Si", 0.9986, 0.0014, 0.2487], ["Si", 0.2514, 0.2486, 0.2487], ["Si", 0.9986, 0.5014, 0.2487], ["Si", 0.2514, 0.7486, 0.2487], ["Si", 0.4986, 0.0014, 0.2487], ["Si", 0.7514, 0.2486, 0.2487], ["Si", 0.4986, 0.5014, 0.2487], ["Si", 0.7514, 0.7486, 0.2487], ["Ge", 0.1236, 0.3736, 0.2074], ["Si", 0.3764, 0.1264, 0.2074], ["Ge", 0.1236, 0.8736, 0.2074], ["Si", 0.3764, 0.6264, 0.2074], ["Ge", 0.6236, 0.3736, 0.2074], ["Si", 0.8764, 0.1264, 0.2074], ["Ge", 0.6236, 0.8736, 0.2074], ["Si", 0.8764, 0.6264, 0.2074], ["Si", 0.9986, 0.2486, 0.1652], ["Ge", 0.2514, 0.0014, 0.1652], ["Si", 0.9986, 0.7486, 0.1652], ["Ge", 0.2514, 0.5014, 0.1652], ["Si", 0.4986, 0.2486, 0.1652], ["Ge", 0.7514, 0.0014, 0.1652], ["Si", 0.4986, 0.7486, 0.1652], ["Ge", 0.7514, 0.5014, 0.1652], ["Si", 0.1236, 0.1264, 0.1239], ["Si", 0.3764, 0.3736, 0.1239], ["Si", 0.1236, 0.6264, 0.1239], ["Si", 0.3764, 0.8736, 0.1239], ["Si", 0.6236, 0.1264, 0.1239], ["Si", 0.8764, 0.3736, 0.1239], ["Si", 0.6236, 0.6264, 0.1239], ["Si", 0.8764, 0.8736, 0.1239], ["Si", 0.9929, 0.0099, 0.085], ["Si", 0.2476, 0.254, 0.0819], ["Si", 0.0005, 0.4988, 0.0798], ["Si", 0.2492, 0.7466, 0.0854], ["Si", 0.4986, 0.0044, 0.0832], ["Si", 0.7588, 0.24, 0.0834], ["Si", 0.5044, 0.4958, 0.0846], ["Si", 0.749, 0.7466, 0.0813], ["Ge", 0.1293, 0.3755, 0.0334], ["Si", 0.3736, 0.1317, 0.0425], ["Ge", 0.1148, 0.8759, 0.05], ["Si", 0.3775, 0.6217, 0.0464], ["Ge", 0.62, 0.3539, 0.0455], ["Si", 0.8922, 0.1341, 0.0362], ["Ge", 0.619, 0.8762, 0.0407], ["Si", 0.873, 0.6209, 0.038], ["Si", 0.0052, 0.2657, 0.9851], ["Ge", 0.2509, 0.9867, 0.0074], ["Si", 0.9824, 0.7775, 0.0065], ["Ge", 0.2846, 0.4977, 0.9947], ["Si", 0.4759, 0.2657, 0.9991], ["Ge", 0.7675, 0.9921, 0.0004], ["Si", 0.4591, 0.7715, 0.0073], ["Ge", 0.7718, 0.4466, 0.003], ["O", 0.6924, 0.6953, 0.5953], ["Si", 0.7366, 0.8122, 0.62], ["Si", 0.6934, 0.3863, 0.6317], ["N", 0.5016, 0.7097, 0.9626], ["Si", 0.7043, 0.4463, 0.7141], ["Si", 0.452, 0.7994, 0.7377], ["Al", 0.8913, 0.3046, 0.7631], ["O", 0.8079, 0.9414, 0.7698], ["O", 0.0248, 0.0113, 0.7329], ["N", 0.4945, 0.463, 0.4717], ["Si", 0.0484, 0.0527, 0.686], ["O", 0.8645, 0.7926, 0.6434], ["O", 0.2545, 0.4146, 0.8087], ["O", 0.2481, 0.3647, 0.493], ["O", 0.4887, 0.8252, 0.8214], ["Si", 0.6951, 0.0369, 0.7574], ["N", 0.6375, 0.1161, 0.4268], ["O", 0.8426, 0.9626, 0.5188], ["N", 0.5447, 0.1077, 0.8816], ["O", 0.9109, 0.4052, 0.8944], ["Si", 0.6338, 0.5316, 0.4867], ["O", 0.5235, 0.1813, 0.9616], ["Al", 0.4229, 0.4041, 0.6], ["N", 0.3002, 0.3424, 0.6357], ["Si", 0.1351, 0.6651, 0.9353], ["Si", 0.6247, 0.5748, 0.5789], ["O", 0.3241, 0.5745, 0.5174], ["Si", 0.6497, 0.466, 0.9209], ["O", 0.7522, 0.9282, 0.5903], ["O", 0.8515, 0.4004, 0.811], ["O", 0.8493, 0.8066, 0.4572], ["O", 0.0192, 0.573, 0.9296], ["N", 0.9093, 0.1195, 0.5803], ["O", 0.2876, 0.1442, 0.8968], ["Si", 0.8932, 0.1949, 0.6274], ["O", 0.72, 0.2071, 0.8283], ["O", 0.4975, 0.5464, 0.6001], ["O", 0.1315, 0.7092, 0.5376], ["O", 0.266, 0.5966, 0.6666], ["O", 0.9199, 0.4853, 0.443], ["O", 0.4418, 0.8539, 0.692], ["O", 0.5524, 0.5966, 0.817], ["Si", 0.7768, 0.9324, 0.9128], ["O", 0.4197, 0.1978, 0.6858], ["Si", 0.1248, 0.3558, 0.5208], ["O", 0.339, 0.0713, 0.6275], ["O", 0.1907, 0.0243, 0.9591], ["N", 0.1301, 0.6167, 0.4276], ["Si", 0.4551, 0.9537, 0.8026], ["O", 0.0557, 0.8876, 0.5001], ["O", 0.4268, 0.6601, 0.7521], ["Si", 0.2133, 0.5949, 0.5487], ["O", 0.1268, 0.7634, 0.8981], ["O", 0.7624, 0.5695, 0.9249], ["Si", 0.5418, 0.811, 0.9263], ["O", 0.8357, 0.4111, 0.73], ["O", 0.8966, 0.3646, 0.9785], ["Si", 0.6507, 0.0904, 0.8434], ["Si", 0.1139, 0.3768, 0.8076], ["Si", 0.3624, 0.3272, 0.7938], ["O", 0.9488, 0.8447, 0.8431], ["O", 0.4966, 0.9481, 0.9378], ["N", 0.0626, 0.293, 0.7668], ["N", 0.7255, 0.0403, 0.9459], ["O", 0.6645, 0.4042, 0.9644], ["O", 0.1354, 0.0733, 0.6058], ["Si", 0.9221, 0.9152, 0.4813], ["O", 0.3022, 0.242, 0.759], ["N", 0.4835, 0.7192, 0.889], ["O", 0.9522, 0.0209, 0.4492], ["Si", 0.9177, 0.0422, 0.7637], ["O", 0.9008, 0.2053, 0.8748], ["O", 0.132, 0.2282, 0.5453], ["Si", 0.9134, 0.5402, 0.8133], ["N", 0.763, 0.2569, 0.6432], ["O", 0.8792, 0.8727, 0.9912], ["Si", 0.0089, 0.2935, 0.8923], ["Si", 0.5167, 0.5546, 0.7713], ["O", 0.3479, 0.8622, 0.9965], ["Si", 0.8953, 0.5508, 0.9044], ["Si", 0.2278, 0.694, 0.6315], ["Si", 0.4977, 0.3204, 0.683], ["O", 0.3842, 0.9087, 0.7629], ["O", 0.4187, 0.371, 0.5486], ["N", 0.6486, 0.0368, 0.7081], ["Al", 0.7659, 0.1546, 0.6911], ["N", 0.8919, 0.6115, 0.8587], ["O", 0.9897, 0.3525, 0.501], ["Si", 0.2969, 0.1896, 0.6564], ["O", 0.7111, 0.4544, 0.5891], ["Si", 0.4272, 0.6212, 0.9266], ["Si", 0.2471, 0.972, 0.6059], ["Si", 0.1591, 0.0987, 0.9189], ["Si", 0.5599, 0.7198, 0.8433], ["O", 0.5054, 0.4997, 0.9185], ["Si", 0.3753, 0.4374, 0.5077], ["O", 0.6212, 0.3167, 0.7107], ["O", 0.3639, 0.0232, 0.833], ["N", 0.07, 0.0149, 0.8858], ["O", 0.2302, 0.9236, 0.5587], ["O", 0.0676, 0.9231, 0.6614], ["Si", 0.001, 0.828, 0.6302], ["N", 0.9161, 0.11, 0.6692], ["N", 0.07, 0.2307, 0.9353], ["O", 0.6361, 0.5413, 0.7433], ["N", 0.8127, 0.1573, 0.7489], ["O", 0.1296, 0.4735, 0.55], ["O", 0.9734, 0.0784, 0.8059], ["O", 0.2705, 0.6188, 0.5923], ["N", 0.592, 0.0341, 0.7984], ["Si", 0.0566, 0.1762, 0.5828], ["O", 0.352, 0.3362, 0.4228], ["O", 0.1958, 0.398, 0.7084], ["N", 0.1731, 0.1583, 0.6903], ["Al", 0.9354, 0.0613, 0.8543], ["O", 0.6127, 0.5917, 0.5303], ["O", 0.6391, 0.8478, 0.6533], ["Si", 0.1054, 0.8511, 0.5446], ["N", 0.9922, 0.876, 0.5798], ["O", 0.685, 0.8204, 0.917], ["O", 0.0904, 0.7385, 0.975], ["N", 0.2749, 0.5923, 0.9423], ["O", 0.8304, 0.2617, 0.4507], ["O", 0.2713, 0.8382, 0.628], ["O", 0.0528, 0.5115, 0.8049], ["O", 0.1516, 0.1462, 0.425], ["O", 0.6754, 0.386, 0.8823], ["Si", 0.8447, 0.7377, 0.8325], ["O", 0.081, 0.7047, 0.6323], ["Si", 0.1774, 0.2659, 0.7312], ["Si", 0.3949, 0.1358, 0.8628], ["O", 0.5452, 0.3397, 0.6349], ["Si", 0.5879, 0.9001, 0.6944], ["O", 0.7483, 0.4389, 0.493], ["O", 0.6753, 0.6328, 0.4521], ["O", 0.4086, 0.2523, 0.8332], ["O", 0.0145, 0.279, 0.6158], ["O", 0.3877, 0.3738, 0.9828], ["Si", 0.2871, 0.4506, 0.6744], ["Al", 0.79, 0.3206, 0.8554], ["O", 0.6017, 0.8226, 0.7381], ["O", 0.4652, 0.4177, 0.7769], ["O", 0.7037, 0.766, 0.8419], ["O", 0.7708, 0.0056, 0.8671], ["Si", 0.8721, 0.3835, 0.4737], ["O", 0.7063, 0.4897, 0.6674], ["O", 0.9075, 0.8664, 0.9158], ["Si", 0.5737, 0.0758, 0.9323], ["Si", 0.028, 0.8671, 0.8864], ["Si", 0.8725, 0.9751, 0.5669], ["O", 0.8635, 0.6621, 0.7897], ["O", 0.4256, 0.4443, 0.6944], ["O", 0.0949, 0.3181, 0.8537]]}, "definitions": "The barrier for holes is the channel's valence edge less the insulator's, and that for electrons is the insulator's conduction edge less the channel's. By our own rule, the glass's valence edge passes over one filled level for every 20 anions, which in oxides usually puts it 0.2 to 0.7 eV under the highest, and with nitrogen can put it further. Its conduction edge passes over up to as many empty levels that are spread over fewer than ten atoms.", "notes_on_the_results": {"why_null": "Most of this design's stacks have no gap, so charge can cross their interfaces and pin the line-up. The mean barriers are left null, as are those of each stack with no gap."}, "run_times": ["r²SCAN and HSE06 on the channel's crystal in our DFT code (8 atoms): 120 s on 16 vCPUs (Intel Xeon).", "melt, quench and vibrations of the glass with PET-MAD, 6 runs (119 atoms): 1,418 to 2,712 s each on 4 vCPUs (AMD EPYC, Intel Xeon).", "r²SCAN relaxation of the glass in our DFT code, 6 runs (119 atoms): 96 to 355 s each on 16 vCPUs (AMD EPYC, Intel Xeon).", "levels of the glass in our DFT code, once with HSE06 and twice with dielectric-dependent PBE0, 6 runs (119 atoms): 161 to 348 s each on 16 vCPUs (AMD EPYC, Intel Xeon).", "melt and quench of the insulator on the channel with PET-MAD, 10 runs (241 atoms): 651 to 1,617 s each on 16 vCPUs (AMD EPYC, Intel Xeon).", "r²SCAN relaxation of the stack in our DFT code, 10 runs (241 atoms): 133 to 693 s each on 16 vCPUs (Intel Xeon)."]}